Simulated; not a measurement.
{"formula": "Si", "crystal": "Si", "space_group": "Fd-3m", "property": "how much a point defect lowers the lattice thermal conductivity", "of": {"defect": "Mg on Si's site", "site": "8a (0.125, 0.125, 0.125)", "charge": -2, "unpaired_electrons": 0, "guest's_distance_from_that_site_in_r²SCAN_Å": 0.0, "masses_amu": {"Mg": 24.3, "Si": 28.1}, "1e20_per_cm3_as_percent_of_the_atoms": 0.2}, "series": ["Defects on Si's site in Si, at a charge of −2, as scatterers of heat", "Mg on Si's site in Si, at each charge, as a scatterer of heat", "Mg on Si's site in different crystals, at a charge of −2, as a scatterer of heat"], "method": {"programs": "VASP 6.6.1 for the forces, phono3py 4.13 for three-phonon scattering and the Boltzmann equation, FourPhonon 1.3 for four-phonon scattering, and our own scripts for the sum over the three lowest branches, isotope scattering (by Tamura's formula), relaxations, force constants and T-matrix", "steps": ["The defect's spin and starting structure were taken from a separate search of ours in VASP, among several structures. By that search's energies in r²SCAN, set against HSE06's band edges, this is its stable charge for Fermi levels from 1.03 to 1.14 eV above the valence-band top, in a gap of 1.14 eV.", "It was relaxed in r²SCAN in supercells of 64 and 216 sites, and from r²SCAN's structure in HSE06 and in PBEsol in 64, each at that method's own lattice constants, in a uniform background charge. Since one k-point can distort a defect in the small supercell, r²SCAN relaxed it there with 4 symmetric ones, and the force that one alone then leaves was taken out of the other two methods' relaxations. Its distances and stretching constants are given for the large supercell in r²SCAN, and for the small one in the other two.", "In each of those, force constants were calculated for the guest and its first neighbours, and for any far-moved or spin-bearing atoms and their neighbours, by moves of ±0.02 Å, with symmetry used for equivalent atoms. In r²SCAN's small supercell that was done for the nearest 17 atoms, out to about the second neighbours, and every method takes the outer ones' part from there. HSE06 and PBEsol take the change from the small supercell to the large one from r²SCAN. Further out, to about 11 Å, the change in the force constants comes from the defect's strain and the pure crystal's third-order constants.", "Each phonon's rate of scattering is the T-matrix's, which holds to all orders for one defect in an endless crystal (after Mingo and others, 2010). It's averaged over the defect's orientations, multiplied by the concentration, and added to the phonon's other rates. A rate that is given for a frequency is a weighted mean over the phonons within about 12% of it, each scaled to it as the fourth power (or within about 20% and as the square, for the pure crystal's). So near a sharp resonance it can be far from the rate at that very frequency. Mass and bonds interfere, so their separate parts don't add up to the whole. A resonance here is a frequency at which one scattering channel's phase shift rises through an odd multiple of π/2, where that channel scatters as strongly as it can. It may be sharp or very broad, and is counted only if the shift goes on by at least 0.1π before it falls back. The shifts are found with the crystal's spectrum smoothed over about 0.2% of its highest frequency, so a resonance that needs a sharper feature of that spectrum, such as a flat band's edge, isn't counted. In 200 tests on coarser grids of frequencies and wavevectors, 96% gave the same result within 3%. In the others the lowest resonance moved by up to 60%, or was found on only one grid.", "The pure crystal was relaxed in each method, at 0 K and with no thermal expansion. HSE06's was relaxed in r²SCAN with the hybrid's change in the forces and stress added, as found in a supercell of 64 atoms.", "Its harmonic force constants come from moving each atom by ±0.02 Å, in r²SCAN in a supercell of 216 atoms. HSE06's and PBEsol's are those, plus the method's own difference from r²SCAN in 64 atoms. Each supercell has one k-point, away from Γ, and a cutoff of 420 eV.", "Its third- and fourth-order constants were fitted to the forces in small, randomly shaken supercells, in r²SCAN and in PBEsol. HSE06 has no fit of its own. It takes r²SCAN's, with the third order multiplied by 1.02, the ratio of the two methods' cubic forces in one shaken supercell.", "The conductivity is the lattice's alone, with three-phonon, four-phonon and natural isotope scattering, and is a mean over directions unless one is named. Relaxation times were summed over a mesh of 29,791 wavevectors, except in the three lowest branches, which our own script summed over 6,000 distinct ones that crowd towards Γ. There the three- and four-phonon rates are interpolated, with the three-phonon ones near Γ calculated on meshes two and four times as fine. For longer waves than were calculated, both are taken to fall as the square of the frequency. What the full solution of the Boltzmann equation adds to the relaxation times' result was taken from a mesh of 9,261 wavevectors, and the tunnelling between branches was added."], "known_error": "This method missed our pass mark against measurements at 300 K. For 11 impurities that give few free carriers, r²SCAN's added thermal resistivity is typically off by a factor of 1.6, either way, where the mark was 1.5. The worst three are off by 2.5 to 3, and the conductivity itself typically by 22%. Of 21 pairs of their samples that differ clearly, 15 are in the right order. A twelfth impurity gave no result. It's much worse for dopants that give free carriers. For five in Si, 3C-SiC and GaN, the measured added resistivity is typically four times r²SCAN's, and can be far more, probably because the carriers' own scattering is left out. So these values aren't those of a crystal with that many free carriers. The change in the force constants is cut off beyond the nearest atoms, in every method alike. Against r²SCAN's own forces for a frozen sound wave, on ten dopants, that put the bonds' part of the scattering off by about 10% in the middle of the acoustic band, and by a typical factor of 1.5 (2.7 at worst) at the lowest frequencies tested, either way. Against published calculations of 12 defects, r²SCAN's added resistivity is within 40% for nine. For three shallow dopants it's about two to four times smaller than theirs, which we haven't explained."}, "results": {"r²SCAN": {"mean_conductivity_at_300_K_without_free_carriers_W_per_m_K": {"pure": 159, "1e17 per cm³": 158, "1e18 per cm³": 156, "1e19 per cm³": 137, "1e20 per cm³": 84.6, "1e21 per cm³": 32.0}, "defects_per_cm3_that_lower_it_by": {"a tenth": 6.3e+18, "half": 1.2e+20}, "with_1e20_defects_per_cm3": {"fall_at_300_K_percent": 47, "added_thermal_resistivity_at_300_K_m_K_per_kW": 5.5, "conductivity_at_300_K_with_part_of_the_scattering_W_per_m_K": {"the change of mass alone": 157, "the change of the bonds alone": 83.3}, "other_conductivities_W_per_m_K": {"at 200 K": {"pure": 285, "with_defects": 126}, "at 400 K": {"pure": 110, "with_defects": 65.5}, "at 600 K": {"pure": 67.1, "with_defects": 45.4}, "with boundaries that limit free paths to 20 nm, at 300 K": {"pure": 17.9, "with_defects": 13.2}, "with boundaries that limit free paths to 100 nm, at 300 K": {"pure": 46.2, "with_defects": 25.9}, "with boundaries that limit free paths to 1000 nm, at 300 K": {"pure": 95.0, "with_defects": 44.7}}, "below_which_half_of_the_heat_is_carried_by_relaxation_times_at_300_K": {"frequency_THz": {"pure": 3.1}, "free_path_nm": {"pure": 370}}, "mean_scattering_rates_of_phonons_at_300_K_per_ns": {"1 THz": {"by_the_defects": 0.18, "by_their_mass_alone": 0.00048, "by_their_bonds_alone": 0.18, "in_the_pure_crystal": 0.95}, "1.5 THz": {"by_the_defects": 0.96, "by_their_mass_alone": 0.0025, "by_their_bonds_alone": 0.97, "in_the_pure_crystal": 2.5}, "2 THz": {"by_the_defects": 3.6, "by_their_mass_alone": 0.0088, "by_their_bonds_alone": 3.7, "in_the_pure_crystal": 5.5}, "3 THz": {"by_the_defects": 160, "by_their_mass_alone": 0.067, "by_their_bonds_alone": 210, "in_the_pure_crystal": 14}, "4 THz": {"by_the_defects": 200, "by_their_mass_alone": 0.45, "by_their_bonds_alone": 190, "in_the_pure_crystal": 41}, "6 THz": {"by_the_defects": 110, "by_their_mass_alone": 1.1, "by_their_bonds_alone": 110, "in_the_pure_crystal": 53}}}, "lowest_resonance": {"frequency_THz": 3.2}, "the_guest's_neighbours": [{"to": "4 Si", "distance_Å": 2.5, "stretching_constant_eV_per_Å2": 6.1}], "Si's_neighbours_in_the_pure_crystal": [{"to": "4 Si", "distance_Å": 2.36, "stretching_constant_eV_per_Å2": 7.8}], "principal_stiffnesses_against_moving_that_atom_alone_eV_per_Å2": {"Mg": [8.6, 8.6, 8.6], "Si in the pure crystal": [13.8, 13.8, 13.8]}}, "HSE06": {"mean_conductivity_at_300_K_without_free_carriers_W_per_m_K": {"pure": 167, "1e17 per cm³": 167, "1e18 per cm³": 164, "1e19 per cm³": 143, "1e20 per cm³": 88.1, "1e21 per cm³": 32.8}, "defects_per_cm3_that_lower_it_by": {"a tenth": 5.9e+18, "half": 1.2e+20}, "with_1e20_defects_per_cm3": {"fall_at_300_K_percent": 47, "added_thermal_resistivity_at_300_K_m_K_per_kW": 5.4, "conductivity_at_300_K_with_part_of_the_scattering_W_per_m_K": {"the change of mass alone": 166, "the change of the bonds alone": 86.8}, "other_conductivities_W_per_m_K": {"at 200 K": {"pure": 302, "with_defects": 131}, "at 400 K": {"pure": 116, "with_defects": 68.4}, "at 600 K": {"pure": 70.9, "with_defects": 47.5}, "with boundaries that limit free paths to 20 nm, at 300 K": {"pure": 18.1, "with_defects": 13.2}, "with boundaries that limit free paths to 100 nm, at 300 K": {"pure": 46.6, "with_defects": 25.9}, "with boundaries that limit free paths to 1000 nm, at 300 K": {"pure": 97.0, "with_defects": 44.9}}, "below_which_half_of_the_heat_is_carried_by_relaxation_times_at_300_K": {"frequency_THz": {"pure": 3.0}, "free_path_nm": {"pure": 440}}, "mean_scattering_rates_of_phonons_at_300_K_per_ns": {"1 THz": {"by_the_defects": 0.18, "by_their_mass_alone": 0.00047, "by_their_bonds_alone": 0.18, "in_the_pure_crystal": 0.88}, "1.5 THz": {"by_the_defects": 0.98, "by_their_mass_alone": 0.0025, "by_their_bonds_alone": 0.99, "in_the_pure_crystal": 2.3}, "2 THz": {"by_the_defects": 3.7, "by_their_mass_alone": 0.0086, "by_their_bonds_alone": 3.8, "in_the_pure_crystal": 5.0}, "3 THz": {"by_the_defects": 190, "by_their_mass_alone": 0.066, "by_their_bonds_alone": 230, "in_the_pure_crystal": 13}, "4 THz": {"by_the_defects": 200, "by_their_mass_alone": 0.45, "by_their_bonds_alone": 200, "in_the_pure_crystal": 39}, "6 THz": {"by_the_defects": 110, "by_their_mass_alone": 1.1, "by_their_bonds_alone": 110, "in_the_pure_crystal": 56}}}, "lowest_resonance": {"frequency_THz": 3.1}, "the_guest's_neighbours": [{"to": "4 Si", "distance_Å": 2.48, "stretching_constant_eV_per_Å2": 6.5}], "Si's_neighbours_in_the_pure_crystal": [{"to": "4 Si", "distance_Å": 2.35, "stretching_constant_eV_per_Å2": 8.1}], "principal_stiffnesses_against_moving_that_atom_alone_eV_per_Å2": {"Mg": [8.6, 8.6, 8.6], "Si in the pure crystal": [14.3, 14.3, 14.3]}}, "PBEsol": {"mean_conductivity_at_300_K_without_free_carriers_W_per_m_K": {"pure": 127, "1e17 per cm³": 127, "1e18 per cm³": 124, "1e19 per cm³": 108, "1e20 per cm³": 66.4, "1e21 per cm³": 25.0}, "defects_per_cm3_that_lower_it_by": {"a tenth": 5.4e+18, "half": 1.1e+20}, "with_1e20_defects_per_cm3": {"fall_at_300_K_percent": 48, "added_thermal_resistivity_at_300_K_m_K_per_kW": 7.2, "conductivity_at_300_K_with_part_of_the_scattering_W_per_m_K": {"the change of mass alone": 126, "the change of the bonds alone": 65.6}, "other_conductivities_W_per_m_K": {"at 200 K": {"pure": 231, "with_defects": 97.3}, "at 400 K": {"pure": 87.3, "with_defects": 51.3}, "at 600 K": {"pure": 52.9, "with_defects": 35.6}, "with boundaries that limit free paths to 20 nm, at 300 K": {"pure": 15.3, "with_defects": 11.3}, "with boundaries that limit free paths to 100 nm, at 300 K": {"pure": 36.2, "with_defects": 20.7}, "with boundaries that limit free paths to 1000 nm, at 300 K": {"pure": 73.1, "with_defects": 34.4}}, "below_which_half_of_the_heat_is_carried_by_relaxation_times_at_300_K": {"frequency_THz": {"pure": 2.6}, "free_path_nm": {"pure": 540}}, "mean_scattering_rates_of_phonons_at_300_K_per_ns": {"1 THz": {"by_the_defects": 0.32, "by_their_mass_alone": 0.00059, "by_their_bonds_alone": 0.32, "in_the_pure_crystal": 1.1}, "1.5 THz": {"by_the_defects": 1.9, "by_their_mass_alone": 0.0032, "by_their_bonds_alone": 1.9, "in_the_pure_crystal": 2.8}, "2 THz": {"by_the_defects": 10, "by_their_mass_alone": 0.011, "by_their_bonds_alone": 13, "in_the_pure_crystal": 6.3}, "3 THz": {"by_the_defects": 210, "by_their_mass_alone": 0.14, "by_their_bonds_alone": 200, "in_the_pure_crystal": 21}, "4 THz": {"by_the_defects": 150, "by_their_mass_alone": 0.79, "by_their_bonds_alone": 150, "in_the_pure_crystal": 66}, "6 THz": {"by_the_defects": 100, "by_their_mass_alone": 1.2, "by_their_bonds_alone": 100, "in_the_pure_crystal": 84}}}, "lowest_resonance": {"frequency_THz": 2.4}, "the_guest's_neighbours": [{"to": "4 Si", "distance_Å": 2.48, "stretching_constant_eV_per_Å2": 6.3}], "Si's_neighbours_in_the_pure_crystal": [{"to": "4 Si", "distance_Å": 2.35, "stretching_constant_eV_per_Å2": 7.7}], "principal_stiffnesses_against_moving_that_atom_alone_eV_per_Å2": {"Mg": [8.1, 8.1, 8.1], "Si in the pure crystal": [13.1, 13.1, 13.1]}}}, "agreement": "At 300 K, 1e20 of these defects per cm³ lower the mean conductivity by 47% in r²SCAN, 47% in HSE06 and 48% in PBEsol. So the methods roughly agree on the added resistivity, whose largest value is 1.34 times the smallest. Beside that of the Si that it replaces, the guest's mean stiffness is 38% lower in r²SCAN, 39% lower in HSE06 and 39% lower in PBEsol. In every method the change of the bonds alone scatters more than that of mass. The lowest resonance is at 3.2 THz in r²SCAN, 3.1 THz in HSE06 and 2.4 THz in PBEsol.", "structure": {"host": {"cell_in_Å": {"r²SCAN": {"a": 5.44}, "HSE06": {"a": 5.432}, "PBEsol": {"a": 5.436}}, "sites_in_r²SCAN": [["Si", "8a", 0.125, 0.125, 0.125]], "origin_choice": 2, "starting_structure": "a measured one from the Crystallography Open Database"}, "the_guest's_place_in_r²SCAN_as_fractions_of_the_cell": [0.125, 0.125, 0.125], "nearby_atoms_in_r²SCAN_in_Å_from_the_guest_with_x_along_a_and_y_in_the_plane_of_a_and_b": [["Mg", 0.0, 0.0, 0.0], ["Si", 1.44, -1.44, 1.44], ["Si", 1.44, 1.44, -1.44], ["Si", -1.44, 1.44, 1.44], ["Si", -1.44, -1.44, -1.44], ["Si", -0.03, 2.74, 2.74], ["Si", -0.03, -2.74, -2.74], ["Si", -2.74, -2.74, -0.03], ["Si", -2.74, 0.03, 2.74], ["Si", 2.74, 2.74, -0.03], ["Si", 2.74, 0.03, -2.74], ["Si", 0.03, 2.74, -2.74], ["Si", -2.74, -0.03, -2.74], ["Si", -2.74, 2.74, 0.03], ["Si", 0.03, -2.74, 2.74], ["Si", 2.74, -2.74, 0.03], ["Si", 2.74, -0.03, 2.74]]}, "notes": {"on all the methods": ["These values are for this defect alone, spread at random, with no clusters or precipitates. The higher concentrations may be far more than the crystal can dissolve.", "A charged defect comes with free carriers or with other defects that balance its charge, and their own scattering is left out, as is any heat that carriers conduct. For a shallow dopant, the free carriers can scatter more than the dopant does.", "Spin–orbit coupling is left out.", "In r²SCAN, the added resistivity at 1e20 per cm³ changes by 2.1% without the finest mesh of wavevectors, by relaxation times, and by 10% if the second neighbours' own force constants come from the strain alone.", "The pure crystal's own force constants and scattering rates were calculated once beforehand, in 83 core-hours, which the runs below leave out.", "VASP prints its BRMIX warning once in a charged cell's first, rough run, since that starts from neutral atoms' density. That one is harmless."], "on r²SCAN": ["Left free, it lost some of the symmetry of r²SCAN's structure in the small supercell, but gained under 1 meV by that. The single k-point lacks that symmetry too and is the likely cause, so it was relaxed again with the symmetry held, and that is the structure used."]}, "run_times": ["r²SCAN relaxation in VASP, 3 runs (64 to 216 atoms): 269 to 602 s each on 32 vCPUs (AMD EPYC, Intel Xeon).", "r²SCAN relaxation in VASP (64 atoms): 37 s on 16 vCPUs (AMD EPYC).", "r²SCAN force constants in VASP (64 atoms): 357 s on 16 vCPUs (Intel Xeon).", "the change in the force constants, and the supercell's stability, 4 runs: 1 to 2 s each on 4 vCPUs (AMD EPYC, Intel Xeon).", "r²SCAN force constants in VASP, 2 runs (216 atoms): 908 to 1,261 s each on 32 vCPUs (AMD EPYC, Intel Xeon).", "the T-matrix, and the Boltzmann equation in phono3py, 3 runs: 256 to 291 s each on 16 vCPUs (AMD EPYC, Intel Xeon).", "the scattering's phase shifts, for any resonances, 3 runs: 77 to 84 s each on 16 vCPUs (Intel Xeon).", "HSE06 relaxation in VASP (64 atoms): 211 s on 16 vCPUs (Intel Xeon).", "HSE06 force constants in VASP (64 atoms): 756 s on 16 vCPUs (AMD EPYC).", "PBEsol relaxation in VASP (64 atoms): 48 s on 16 vCPUs (Intel Xeon).", "PBEsol force constants in VASP (64 atoms): 119 s on 16 vCPUs (AMD EPYC)."]}